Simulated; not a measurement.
{"formula": "MgMoN2", "space_group": "P6_3/mmc", "property": "point defect", "of": {"defect": "Mo on N's site"}, "method": {"name": "HSE06 supercell at one k-point, with the atoms held where r²SCAN left them after a search in PBEsol, and corrected for its size", "program": "VASP 6.6.1, with our DFT code for the band gap and the permittivities, and pydefect 0.10.1 for the correction", "known_error": "This sort of defect wasn't checked systematically, but donors' levels deeper than 0.1 eV were 0.3 eV from measured ones on average, and anion vacancies' 0.5 eV."}, "notes": ["Charges from +2 to −3 were calculated, in a supercell of 96 atoms whose images lie 10.1 Å apart. There, at one mean-value k-point, away from Γ, VASP relaxed 21 defect structures with PBEsol, and then, with r²SCAN, the best at each charge that the defect held. A relaxation stops, often at its first step in the second functional, once it is predicted to gain under 4 meV more in the first or 8 meV in the second, and that gain is counted. One that runs out of steps may have up to 50 meV left. The size correction (after Kumagai and Oba) uses a static permittivity of 11.0 to 17.3 by axis.", "Each charge's spin was chosen in PBEsol, at a k-point that splits degenerate levels, so a higher one may be the true one. Only the nearest neighbours are listed, so longer bonds may be left out."], "caution": "Some of these results are doubtful; see the notes after them.", "values": {"host_band_gap_eV": 1.24, "stable_charges": null, "transition_levels": [{"charges": "+1/0", "above_valence_band_eV": null, "below_conduction_band_eV": null}, {"charges": "0/-1", "above_valence_band_eV": null, "below_conduction_band_eV": null}, {"charges": "-1/-2", "above_valence_band_eV": null, "below_conduction_band_eV": null}]}, "structure": {"cell": {"a": 2.909, "c": 10.527}, "sites": [["Mg", "2a", 0, 0, 0], ["Mo", "2c", "1/3", "2/3", 0.25], ["N", "4f", "1/3", "2/3", 0.6275]], "relaxed_in": "r²SCAN", "starting_structure": "a measured one from the Crystallography Open Database"}, "ground_state": {"method": "r²SCAN", "program": "our DFT code", "energy_above_hull_meV_per_atom": 0, "magnetic_order": "none"}, "notes_on_the_results": {"notes": ["VASP then ran HSE06 on seven of the defect's structures and on the perfect cell, with the atoms held. Those are the states that were stable in r²SCAN or might become so, and the hybrid hasn't tested any other charge. The valence-band top is the perfect cell's highest level, moved by r²SCAN's step from its k-point to the true top, and the gap of 1.2 eV is HSE06's by our DFT code.", "The study in r²SCAN has these doubts. A separate search, for the crystal's doping limits, found this defect lower, with a formation energy at the valence-band top of 10.06 eV at a charge of +1. So which charges are stable isn't settled, nor is any level or energy that this undercuts. The hybrid ran only on its structures, so a level beside a charge of +1, 0 and −1 isn't settled here either.", "As the Fermi level rises through the gap, the defect's charge seems to go from +1 to 0, then −1, then −2. (+1/0) isn't settled, and came out 0.33 eV above the valence-band top and 0.92 eV below the conduction-band bottom. (0/−1) isn't settled, and came out 0.60 eV above the valence-band top and 0.64 eV below the conduction-band bottom. (−1/−2) isn't settled, and came out 1.17 eV above the valence-band top and 0.07 eV below the conduction-band bottom.", "Counting from the valence-band top, the study from r²SCAN's energies, in the same gap, has (+1/0) at 0.42 eV; (0/−1) at 0.61 eV; (−1/−2) at 1.16 eV. Not all of that study's levels are settled.", "At a charge of +1, with two unpaired electrons and 63% of the atoms' spin on one Mo, it has 3 Mg at 2.20 to 2.57 Å, 3 Mo at 2.31 to 2.72 Å and 2 N at 2.31 Å, where N had 3 Mo at 2.12 Å, 3 Mg at 2.15 Å and 1 N at 2.58 Å, and lies 0.6 Å off the site. At a charge of 0, with one unpaired electron and 52% of the atoms' spin on one Mo, it has 3 Mg at 2.23 to 2.64 Å, 3 Mo at 2.23 to 2.72 Å and 3 N at 2.26 to 2.76 Å, where N had 3 Mo at 2.12 Å, 3 Mg at 2.15 Å and 1 N at 2.58 Å, and lies 0.7 Å off the site. At a charge of −1, it has 2 Mo at 2.20 Å, 3 Mg at 2.23 to 2.63 Å and 3 N at 2.28 to 2.76 Å, where N had 3 Mo at 2.12 Å, 3 Mg at 2.15 Å and 1 N at 2.58 Å, and lies 0.7 Å off the site. At a charge of −2, with one unpaired electron and 55% of the atoms' spin on two Mo, it has 3 Mo at 2.20 to 2.67 Å, 3 Mg at 2.26 to 2.64 Å and 3 N at 2.28 to 2.67 Å, where N had 3 Mo at 2.12 Å, 3 Mg at 2.15 Å and 1 N at 2.58 Å, and lies 0.8 Å off the site.", "At a charge of −3, HSE06 leaves a force of 0.7 eV/Å, net of any in the perfect cell, on an atom of a localised state that misses being stable by 0.43 eV, so that state might gain up to some tenths of an eV by relaxing.", "Where Mo has a partly filled d or f shell, its levels are less sure, since its structures and spins are r²SCAN's, and a hybrid too can misplace such a shell. That near the conduction-band bottom, and at so high a charge, (−1/−2) may not lie in the gap at all, given the error of the correction for the cell's size.", "The remaining notes are on the crystal's structure and ground state.", "At its size, the gap in r²SCAN is typically 20 to 40% too narrow, by our tests, and can be under half the real one."]}, "run_times": {"this_property": ["Our DFT code, r²SCAN single point (8 atoms, 192 k-points): 4 s on 4 vCPUs (AMD EPYC).", "Our DFT code, HSE06 single point with band energies (8 atoms, 243 k-points, bands at 1 k-point): 13 s on 16 vCPUs (AMD EPYC).", "Our DFT code, HSE06 single point (8 atoms, 243 k-points): 11 s on 16 vCPUs (AMD EPYC).", "Our DFT code, r²SCAN single point with band energies (8 atoms, 300 k-points, bands at 4 k-points): 5 s on 4 vCPUs (AMD EPYC).", "Our DFT code, r²SCAN DFPT Γ-point phonons, permittivity and Born charges with their ground state (8 atoms, 243 k-points, 243-point k-mesh for the density and further k-points of its own for the field's response): 12 s on 16 vCPUs (AMD EPYC).", "pydefect, finite-size charge corrections, 34 runs: 2 to 4 s each on 4 vCPUs, summing to 84 s.", "Its runs, timed or not, include those on the perfect crystal, and the semilocal search for the defect's structures."]}}